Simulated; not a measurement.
{"formula": "Y2Ti2Ge2N", "space_group": "I4/mmm", "property": "surface energy and work function", "of": {"face": "(1 0 1)", "terminations": ["half a plane of Ge, with Ti at 0.51 Å beneath it as cut", "half a plane of Ge, with Y at 0.81 Å beneath it as cut"]}, "method": {"name": "r²SCAN on a slab", "program": "dft"}, "notes": ["The cut leaves half of one plane on each side, and a face that ends in a whole plane can have very different values.", "The slab's two sides differ, so its energy and stress are their means, and any pair of numbers is in the order of the terminations.", "The slab is bare and stoichiometric. A learned potential (PET-OMat) chose its cut and starting positions, from which r²SCAN relaxed it, with its middle held.", "The remaining notes are on the crystal's structure and ground state.", "r²SCAN can give a metal moments that are too large, or that the real one lacks, and can choose the wrong order."], "caution": "Some of these results are doubtful; see the notes after them.", "structure": {"cell": {"a": 4.123, "c": 15.04}, "sites": [["Y", "4e", 0, 0, 0.1679], ["Ti", "4c", 0, 0.5, 0], ["Ge", "4e", 0, 0, 0.3726], ["N", "2a", 0, 0, 0]], "relaxed_in": "r²SCAN", "starting_structure": "a calculated one from the Alexandria database", "slab": {"atoms": 42, "thickness_A": 11.9, "surface_cell": {"a": 8.07, "b": 8.25, "gamma": 75.2}}}, "values": {"mean_surface_energy_J_per_m2": null, "work_function_eV": null}, "ground_state": {"method": "r²SCAN", "program": "dft", "energy_above_hull_meV_per_atom": 4, "magnetic_order": "ferromagnetic", "kind_of_order_is_decided_in_this_method": false}, "notes_on_the_results": {"notes": ["Those differ slightly, which adds to the error of any difference between the runs, and can by itself fail a check.", "The slab, or the cell that it's set against, may not have kept the crystal's state of spins and orbitals. So its figures are unreliable, and none is given as a value.", "The cut breaks 14.0 Y–Ge (2.98 to 3.08 Å), 9.3 Ti–Ge (2.81 Å), 6.2 Ti–Ti (2.92 Å), 6.2 Y–Ti (3.26 Å) and 3.1 Ti–N (2.06 Å) bonds per nm², for the two new faces together.", "The remaining notes are on the crystal's structure and ground state.", "The magnetic order is undecided, since the lowest states are too close to rank with confidence."], "on_the_method": {"known_error": "None applies, since it gives no value."}}, "run_times": {"this_property": ["The learned potential PET-OMat, first guess at the structure, which DFT may not use (7 atoms): 7 s on 4 vCPUs (AMD EPYC).", "The learned potential PET-OMat, screening and relaxations of candidate slabs, 3 runs (at most 96 atoms): from 25 s (1 face) to 2.6 min (12 faces) on 16 vCPUs, summing to 3.6 min.", "r²SCAN relaxation in a fixed cell, 10 runs (spin-polarised, cell with vacuum): from 33 s (14 atoms, 81 k-points, 6 steps) to 16 min (42 atoms, 25 k-points, 6 steps) on 16 vCPUs, summing to 53 min.", "r²SCAN single point, 13 runs (spin-polarised): from 36 s (14 atoms, 196 k-points, cell with vacuum) to 23 min (28 atoms, 84 k-points, cell with vacuum) on 16 vCPUs (Intel Xeon), summing to 92 min.", "r²SCAN relaxation in a fixed cell (28 atoms, 36 k-points, spin-polarised, cell with vacuum, 6 steps): 50 min on 16 vCPUs (Intel Xeon).", "Together these used 53 vCPU-hours.", "These runs were for 7 cuts of its faces together."]}}